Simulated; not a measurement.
{"formula": "Na2MnBr2Cl2", "space_group": "Cmmm", "property": "electric field gradients and quadrupole couplings", "method": {"name": "r²SCAN+U+rVV10 (U = 1.7 eV on Mn)", "program": "dft", "known_error": "In our tests on 74 crystals, none a known magnet or with a U, 83 quadrupole couplings lay typically 10% from the measured ones, but small ones can be far off, and in four salts with nearly degenerate d orbitals Fe's Mössbauer splittings were mostly 1.6 to 3 times too large."}, "notes": ["The gradients are for atoms at rest. Vzz is the tensor's principal value of largest size. A coupling is the size of eQVzz/h, for the isotope's tabulated quadrupole moment Q (Stone, IAEA, INDC(NDS)-0833, 2021).", "The gradients are those of the magnetic state, whose order, uneven filling of the orbitals or slight distortion can give a site a gradient or an asymmetry that the structure's symmetry forbids. Where it makes a site's atoms differ, the largest is given. An NQR line leaves out the hyperfine field of that order, which would split it.", "The remaining notes are on the crystal's structure and ground state.", "In our tests on five chlorides and bromides, the gap in r²SCAN with a U was up to 1.5 eV too narrow.", "r²SCAN+U+rVV10 can choose the wrong magnetic order, or give one to a crystal that really has none."], "values": {"sites": {"Na": {"Vzz_1e21_V_per_m2": 0.28, "asymmetry": 0.6, "isotope": "23Na", "quadrupole_coupling_size_MHz": 0.706, "highest_NQR_line_MHz": 0.373}, "Mn": {"Vzz_1e21_V_per_m2": -0.55, "asymmetry": 0.64, "isotope": "55Mn", "quadrupole_coupling_size_MHz": 4.4, "highest_NQR_line_MHz": 1.24}, "Br": {"Vzz_1e21_V_per_m2": -6.57, "asymmetry": 0.48, "isotope": "79Br", "quadrupole_coupling_size_MHz": 49.1, "highest_NQR_line_MHz": 25.4}, "Cl": {"Vzz_1e21_V_per_m2": 3.37, "asymmetry": 0.06, "Vzz_axis": "along b (towards a neighbouring Mn)", "isotope": "35Cl", "quadrupole_coupling_size_MHz": 6.66, "highest_NQR_line_MHz": 3.33}}}, "structure": {"cell": {"a": 7.773, "b": 11.631, "c": 3.884}, "sites": [["Na", "4e", 0.25, 0.25, 0], ["Mn", "2c", 0.5, 0, 0.5], ["Br", "4g", 0.2567, 0, 0], ["Cl", "4j", 0, 0.2797, 0.5]], "relaxed_in": "r²SCAN+U+rVV10 (U = 1.7 eV on Mn)", "starting_structure": "a calculated one, made by putting other elements into a structure from the Materials Project or the Crystallography Open Database and relaxing it with the learned potential PET-OMat"}, "ground_state": {"method": "r²SCAN+U+rVV10", "program": "dft", "energy_above_hull_meV_per_atom": 1, "magnetic_order": "antiferromagnetic"}, "notes_on_the_results": {"notes": ["By Löwdin's projections, Cl's p orbital along the axis of Vzz holds 1.88 electrons, and the two across it 1.93 each on average. These counts move charge from anions to cations, so they compare only between sites with like neighbours, and to about 0.03 electron. In our tests an imbalance of under 0.2 electron followed the gradient poorly."]}, "run_times": {"this_property": ["r²SCAN+U+rVV10 single point with electric field gradients (14 atoms, 160 k-points, spin-polarised): 36 s on 16 vCPUs (Intel Xeon).", "r²SCAN+U+rVV10 single point (14 atoms, 160 k-points, spin-polarised): 31 s on 16 vCPUs (Intel Xeon).", "Together these used 18 vCPU-minutes."]}}